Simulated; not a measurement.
{"property": "how strain changes a point defect's energies", "host": "B2 RuAl", "formula": "RuAl", "defect": "Ga on a site of Ru", "symbol": "Ga_Ru", "method": "Plane-wave PAW DFT, in a supercell of 128 sites with 6×6×6 k-points, Methfessel–Paxton smearing of 0.2 eV and the defect's own symmetry, at 0 K and without vibrations, dispersion or spin–orbit coupling. It started on that site and was rattled and relaxed, and no other site was searched. PBEsol relaxed the atoms to 0.005 eV/Å without strain, and to 0.01 at each strain of the series. r²SCAN and RPBE each moved the atoms again, without strain. Each method has its own lattice and elastic constants, and its cutoff's middle is 390 eV in PBEsol, 450 eV in r²SCAN and 390 eV in RPBE. Each relaxed cell was searched for lower electronic states of that symmetry. A strained one starts from the unstrained structure and magnetic order, so another form may come lower under strain. Dipoles come from the stress less the perfect supercell's, averaged over the defect's own symmetry.", "known_error": "On about 4×4×4 k-points the main method (PBEsol, or RPBE in Fe, Co and Ni) missed 63 measured volumes of solutes and vacancies in elemental metals by just over 25% of their mean size on average, with every clear sign right, which narrowly fails a mark that was set beforehand. It was worst in iron and for both vacancies that were checked, whose contractions came out about twice the measured ones. No compound was checked. The series' departures from straight lines depend on the k-mesh, and are unsure.", "definitions": "Strain and stress are positive in tension. The conventional cell's a lies along x and its b in the plane of x and y, and tensors are listed as xx, yy, zz, yz, xz and xy. The elastic dipole is minus the formation energy's slope in the strain, with the atoms' chemical potentials fixed. The relaxation volume is that energy's slope in the pressure, where 1 Å³ is 6.24 meV/GPa. It's the crystal's change of volume at a fixed number of sites. An atom's listed neighbours are only its nearest, and may leave out bonds that are over about a tenth longer. Under biaxial strain the crystal is a film on the named plane with a free face, and under uniaxial stress a bar along the named direction with free sides, both by linear elasticity.", "notes": [], "host_crystal": {"space_group": "Pm-3m", "a_b_c_Å": {"PBEsol": [2.976, 2.976, 2.976], "r²SCAN": [2.983, 2.983, 2.983], "RPBE": [3.021, 3.021, 3.021]}, "volume_per_atom_Å3": {"PBEsol": 13.18, "r²SCAN": 13.27, "RPBE": 13.79}, "bulk_modulus_GPa": {"PBEsol": 219, "r²SCAN": 221, "RPBE": 194}, "elastic_constants_in_PBEsol_GPa": {"C11": 337, "C12": 160, "C44": 136}}, "structure_in_PBEsol": {"point_group_within_0.04_Å": "m-3m", "in_words": "One Ga has 8 Al at 2.70 Å and 6 Ru at 2.90 Å, and lies on a site of Ru, which in the perfect crystal has 8 neighbours at a mean 2.58 Å.", "nearest_atoms_Å": ["Ga 0.00 0.00 0.00", "Al 1.56 1.56 1.56", "Al -1.56 1.56 1.56", "Al 1.56 1.56 -1.56", "Al -1.56 1.56 -1.56", "Al -1.56 -1.56 1.56", "Al 1.56 -1.56 1.56", "Al -1.56 -1.56 -1.56", "Al 1.56 -1.56 -1.56", "Ru 0.00 0.00 2.90", "Ru 2.90 0.00 0.00", "Ru -2.90 0.00 0.00", "Ru 0.00 0.00 -2.90", "Ru 0.00 2.90 0.00", "Ru 0.00 -2.90 0.00"]}, "Bader_charges_and_volumes_in_PBEsol": "Ga -0.46 e and 16.1 Å³; the perfect host's Al +1.95 e and 5.3 Å³; the perfect host's Ru -1.95 e and 21.1 Å³", "elastic_dipole_eV": {"PBEsol": [3.9, 3.9, 3.9, 0.0, 0.0, 0.0], "r²SCAN": [3.8, 3.8, 3.8, 0.0, 0.0, 0.0], "RPBE": [4.0, 4.0, 4.0, 0.0, 0.0, 0.0]}, "relaxation_volume_Å3": {"PBEsol": 2.8, "r²SCAN": 2.8, "RPBE": 3.3}, "slopes_of_the_formation_energy": {"meV_per_%_of_biaxial_strain": {"(0 0 1)": {"PBEsol": -41, "r²SCAN": -41, "RPBE": -42}}, "meV_per_%_of_strain_under_uniaxial_stress": {"[1 0 0]": {"PBEsol": -14, "r²SCAN": -14, "RPBE": -14}}}, "agreement_of_the_methods": "Each of the defect's volumes and slopes has 3 methods. Of the 3 that aren't close to zero, they agree on every sign, and their range is a median 5% of the largest size.", "series_in_PBEsol": {"hydrostatic_pressure": {"volume_change_%": [-1.5, 0.0, 1.5], "pressure_GPa": [3.41, 0.0, -3.17], "defect": {"change_in_formation_energy_meV": [57, 0, -60], "mean_distance_from_Ga_to_its_8_nearest_Al_Å": [2.687, 2.704, 2.721]}}, "biaxial_strain_on_(0 0 1)": {"strain_%": [-2.0, -1.0, 0.0, 1.0, 2.0], "stress_GPa": [-7.35, -3.56, 0.0, 3.35, 6.53], "volume_change_per_unit_strain": 1.05, "defect": {"change_in_formation_energy_meV": [49, 33, 0, -48, -107], "mean_distance_from_Ga_to_its_8_nearest_Al_Å": [2.678, 2.691, 2.704, 2.717, 2.729]}}, "uniaxial_stress_along_[1 0 0]": {"strain_%": [-1.0, 0.0, 1.0], "stress_GPa": [-2.4, 0.0, 2.28], "volume_change_per_unit_strain": 0.36, "defect": {"change_in_formation_energy_meV": [10, 0, -17], "mean_distance_from_Ga_to_its_8_nearest_Al_Å": [2.7, 2.704, 2.708]}}}, "run_times": ["PBEsol relaxation, in the DFT code (128 atoms): 112 s on 32 vCPUs (Intel Xeon).", "PBEsol relaxation and search for lower states of the perfect supercell, in the DFT code (128 atoms): 69 s on 32 vCPUs (AMD EPYC).", "PBEsol relaxation and search for lower states, in the DFT code (128 atoms): 271 s on 32 vCPUs (AMD EPYC).", "PBEsol relaxations and searches for lower states under strain of the perfect supercell, in the DFT code, 3 runs (128 atoms): 167 to 805 s each on 32 vCPUs (AMD EPYC).", "PBEsol relaxations and searches for lower states under strain, in the DFT code, 3 runs (128 atoms): 1,147 to 1,244 s each on 32 vCPUs (AMD EPYC, Intel Xeon).", "r²SCAN relaxation and search for lower states of the perfect supercell, in the DFT code (128 atoms): 114 s on 32 vCPUs (AMD EPYC).", "r²SCAN relaxation and search for lower states, in the DFT code (128 atoms): 842 s on 32 vCPUs (Intel Xeon).", "RPBE relaxation and search for lower states of the perfect supercell, in the DFT code (128 atoms): 80 s on 32 vCPUs (AMD EPYC).", "RPBE relaxation and search for lower states, in the DFT code (128 atoms): 283 s on 32 vCPUs (Intel Xeon)."]}